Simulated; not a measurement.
{"formula": "CsRbPbBr4", "space_group": "I4mm", "property": "effective masses", "method": {"name": "r²SCAN+rVV10 without spin–orbit coupling or phonons, as the bare bands' conductivity masses, averaged over each edge's carriers at 300 K", "program": "The DFT code and BoltzTraP2 26.3.1", "known_error": "Without spin–orbit coupling, masses in compounds of Tl, Pb, Bi, Po or At can be far off, and in our tests on two lead chalcogenides were about four times the measured ones or more."}, "notes": ["A carrier's mass is the harmonic mean over directions.", "The distance to the next band is the least at one k-point, among the states within 0.1 eV of the edge.", "Spin–orbit coupling on its heavy atoms can change the masses markedly.", "Values are capped at 50 mₑ. A heavier mass is only rough, and the interpolation's noise can make it far too light.", "Coordinates of k are in the reciprocal axes of the conventional cell.", "The remaining notes are on the crystal's structure and ground state.", "Without spin–orbit coupling, the gap in r²SCAN+rVV10 of a halide of Tl or Pb is typically about 10% too narrow.", "With spin–orbit coupling a gap in r²SCAN+rVV10 is usually too narrow, so it needn't be nearer the real one than the gap without."], "values": {"electron_mass_mₑ": 0.34, "electron_masses_by_direction_mₑ": {"in the ab plane": 0.23, "along c": 6.3}, "electron_density_of_states_mass_mₑ": 0.89, "effective_density_of_conduction_states_at_300_K_per_cm3": 2.1e+19, "conduction_bottom_at": "zone-boundary point k = (0.5, 0.5, 0)", "distance_to_the_next_conduction_band_eV": 0.0, "hole_mass_mₑ": 0.33, "hole_masses_by_direction_mₑ": {"in the ab plane": 0.22, "along c": "over 50"}, "hole_density_of_states_mass_mₑ": 0.99, "effective_density_of_valence_states_at_300_K_per_cm3": 2.5e+19, "valence_top_at": "zone-boundary point k = (0.5, 0.5, 0)", "distance_to_the_next_valence_band_eV": 1.16}, "structure": {"cell": {"a": 5.829, "c": 17.626}, "sites": [["Cs", "2a", 0, 0, 0], ["Rb", "2a", 0, 0, 0.2745], ["Pb", "2a", 0, 0, 0.6364], ["Br", "2a", 0, 0, 0.4653], ["Br", "2a", 0, 0, 0.8038], ["Br", "4b", 0, 0.5, 0.143]], "relaxed_in": "r²SCAN+rVV10", "starting_structure": "a calculated one from the Alexandria database"}, "ground_state": {"method": "r²SCAN+rVV10", "program": "dft", "energy_above_hull_meV_per_atom": 61, "magnetic_order": "none"}, "notes_on_the_results": {"notes": ["Holes, whose edge lies at the zone-boundary point k = (0.5, 0.5, 0): 0.22 mₑ in the ab plane and 1800 along c, with a harmonic mean of 0.33. Their density-of-states mass, with all bands and valleys, is 0.99 mₑ. At the edge's own wavevector, the next band lies 1.26 eV lower. Among the states within 0.1 eV of the edge, that vertical distance falls to about 1.16 eV."]}, "run_times": {"this_property": ["r²SCAN+rVV10 single point with band energies, 2 runs (7 atoms, 32 k-points): 15 s (bands at 27 k-points) and 21 s (bands at 70 k-points) on 4 vCPUs (Intel Xeon).", "r²SCAN+rVV10 single point with band energies, 4 runs (7 atoms, 32 k-points): from 14 s (bands at 175 k-points) to 25 s (bands at 320 k-points) on 16 vCPUs (Intel Xeon), summing to 74 s.", "BoltzTraP2, band interpolation and Boltzmann transport (7 atoms, 3 bands, 505 irreducible k-points): 9 s on 4 vCPUs (AMD EPYC).", "Together these used 23 vCPU-minutes."]}}